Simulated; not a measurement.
{"material": "amorphous La₀.₈Si₀.₂O₁.₆ on Si", "family": "amorphous insulators on silicon, germanium and other cubic channels", "design": {"channel": "Si", "host": "La", "guest": "Si", "share": 0.2, "nitrogen": 0}, "what": "one cell of amorphous La₀.₈Si₀.₂O₁.₆", "formula": "La28O56Si7", "method": "Quenched from the melt with the learned potential PET-MAD, which also gave the vibrations, and relaxed with its cell in r²SCAN (our DFT code). The gap with vibrations is from one snapshot, so its difference from the gap at rest is noisy. A gap is at Γ. It passes over one filled level for every 20 anions, and up to as many empty ones that are spread over fewer than ten atoms. The optical permittivity is from r²SCAN in VASP.", "check_against_measurements": {"summary": "This method failed its check, against internal photoemission from one group on 12 channels and photoemission from seven groups on silicon. Between channels, a change in the insulator's conduction edge over the channel's valence edge was 0.68 eV off (root mean square), where 0.5 was allowed and predicting no change gives 0.70. A change of insulator was 0.69 eV off for electrons, against 0.64, and 0.87 for holes, against 0.92. Without silica, both were about twice as far off as predicting no change. Against internal photoemission, the conduction edges of insulators other than silica lay 0.5 eV too low on silicon, on average, and 0.5 eV too high on germanium. Barriers for holes were 0.7 eV too high on average, and Al₂O₃'s and HfO₂'s on silicon 0.9 to 2.3 eV too high. Nine of the alloy channels weren't compared, SiGe among them. The channel's gap, which the barrier for electrons subtracts, is unchecked, as are the density, the permittivity and the bonds.", "properties": {}}, "caveats": ["By our own rule, a cell is partly crystallised if its cations' strongest Bragg peak is over half a perfect crystal's. Glassy ones have 0.15 to 0.4 of it, and some lie between.", "The hybrid's gaps of these glasses can miss those of real films by about 2 eV either way. Silica's is 9.9 eV against a measured 8.9 (Afanas'ev and Stesmans, 2000)."], "quench_ps": 13.8, "partly_crystallised": false, "density_g_cm3": 5.708, "optical_permittivity_zz": 3.832, "gap_ev": {"r2scan": 4.125, "hse06": 5.199, "dielectric_dependent_pbe0": 6.035, "dielectric_dependent_pbe0_with_vibrations": 5.827}, "cations": {"La": {"anions_around": 6.75, "median_bond_angstrom": 2.497}, "Si": {"anions_around": 4.0, "median_bond_angstrom": 1.638}}, "largest_force_left_ev_angstrom": 0.02, "structure_from_learned_potential": {"lattice_angstrom": [[11.298, 0.0, 0.0], [0.0, 11.298, 0.0], [0.0, 0.0, 11.298]], "sites_fractional": [["La", 0.8742, 0.9854, 0.9699], ["O", 0.5471, 0.3902, 0.2306], ["Si", 0.6223, 0.084, 0.1364], ["La", 0.4206, 0.8948, 0.7104], ["O", 0.1195, 0.0688, 0.393], ["La", 0.0703, 0.4118, 0.7629], ["La", 0.473, 0.8545, 0.0258], ["La", 0.9079, 0.1525, 0.6566], ["O", 0.3995, 0.5978, 0.4044], ["La", 0.0721, 0.2981, 0.0663], ["O", 0.2281, 0.0443, 0.6875], ["O", 0.2576, 0.4185, 0.1057], ["La", 0.5723, 0.0917, 0.4704], ["Si", 0.6043, 0.6485, 0.8127], ["O", 0.8332, 0.6483, 0.5683], ["O", 0.2458, 0.4053, 0.4345], ["O", 0.8608, 0.3355, 0.7245], ["La", 0.7623, 0.2865, 0.2791], ["O", 0.6619, 0.2807, 0.4581], ["O", 0.1538, 0.2308, 0.8462], ["La", 0.7396, 0.8665, 0.2668], ["O", 0.8993, 0.1897, 0.0029], ["La", 0.2695, 0.1804, 0.5284], ["O", 0.5504, 0.4982, 0.5741], ["O", 0.6209, 0.2141, 0.8111], ["Si", 0.9743, 0.0529, 0.4006], ["Si", 0.2023, 0.0183, 0.0457], ["O", 0.709, 0.5466, 0.8034], ["La", 0.1585, 0.879, 0.5086], ["La", 0.749, 0.4533, 0.5904], ["O", 0.6151, 0.7544, 0.7108], ["La", 0.773, 0.3283, 0.9334], ["O", 0.3941, 0.6536, 0.106], ["La", 0.5648, 0.7089, 0.446], ["O", 0.9097, 0.8076, 0.8536], ["O", 0.4068, 0.1773, 0.3565], ["Si", 0.975, 0.6562, 0.5408], ["La", 0.5854, 0.5597, 0.1213], ["O", 0.4735, 0.5913, 0.7914], ["La", 0.1242, 0.8096, 0.8111], ["O", 0.5231, 0.8468, 0.2744], ["O", 0.2715, 0.91, 0.1091], ["O", 0.4811, 0.4179, 0.9712], ["O", 0.3746, 0.9718, 0.5061], ["O", 0.2825, 0.4483, 0.7436], ["O", 0.9293, 0.97, 0.2931], ["O", 0.0169, 0.7649, 0.6275], ["O", 0.002, 0.6958, 0.405], ["O", 0.2669, 0.7639, 0.6393], ["O", 0.2274, 0.1444, 0.106], ["La", 0.261, 0.5784, 0.2454], ["La", 0.7993, 0.8465, 0.6527], ["O", 0.8518, 0.4419, 0.4142], ["La", 0.4707, 0.3813, 0.4196], ["O", 0.0655, 0.9738, 0.0492], ["O", 0.6683, 0.0853, 0.2754], ["O", 0.3384, 0.7904, 0.8802], ["O", 0.0263, 0.0374, 0.795], ["O", 0.051, 0.5362, 0.5744], ["O", 0.0777, 0.625, 0.1628], ["O", 0.0749, 0.2573, 0.6032], ["La", 0.3139, 0.5743, 0.9309], ["O", 0.5352, 0.9931, 0.8719], ["O", 0.2255, 0.8052, 0.3358], ["O", 0.7766, 0.4906, 0.0882], ["O", 0.9712, 0.3596, 0.2294], ["O", 0.5888, 0.0273, 0.6598], ["O", 0.907, 0.1793, 0.4159], ["O", 0.9659, 0.428, 0.9363], ["O", 0.6885, 0.9689, 0.0799], ["O", 0.6909, 0.8795, 0.4752], ["La", 0.0423, 0.3582, 0.4244], ["La", 0.0675, 0.8249, 0.2028], ["O", 0.1065, 0.6221, 0.8648], ["O", 0.4388, 0.2547, 0.5961], ["O", 0.7672, 0.0329, 0.7933], ["La", 0.3636, 0.9727, 0.2915], ["La", 0.2842, 0.5674, 0.5791], ["La", 0.4847, 0.3776, 0.7564], ["Si", 0.1592, 0.0949, 0.8048], ["La", 0.4167, 0.2777, 0.1056], ["O", 0.6891, 0.6498, 0.2984], ["O", 0.6146, 0.703, 0.9481], ["O", 0.8738, 0.7636, 0.1285], ["O", 0.9514, 0.9831, 0.5275], ["La", 0.8895, 0.5712, 0.253], ["O", 0.6543, 0.2137, 0.0862], ["O", 0.2356, 0.019, 0.9048], ["Si", 0.6254, 0.0721, 0.7919], ["La", 0.8941, 0.6298, 0.9545], ["O", 0.4808, 0.0622, 0.1248]]}, "structure_after_r2scan": {"lattice_angstrom": [[10.802, -0.005, 0.111], [-0.005, 11.322, -0.637], [0.111, -0.637, 11.887]], "sites_fractional": [["La", 0.8555, 0.9534, 0.9626], ["O", 0.4497, 0.4432, 0.2096], ["Si", 0.6031, 0.09, 0.1645], ["La", 0.4264, 0.8955, 0.7128], ["O", 0.1455, 0.016, 0.4473], ["La", 0.0885, 0.4151, 0.7595], ["La", 0.4591, 0.8669, 0.0186], ["La", 0.8922, 0.1718, 0.7016], ["O", 0.3442, 0.6382, 0.4176], ["La", 0.078, 0.3372, 0.0584], ["O", 0.2293, 0.0177, 0.703], ["O", 0.2596, 0.43, 0.0225], ["La", 0.5928, 0.0869, 0.5088], ["Si", 0.6137, 0.6563, 0.7916], ["O", 0.8249, 0.653, 0.5256], ["O", 0.2886, 0.3708, 0.4841], ["O", 0.7335, 0.3064, 0.6949], ["La", 0.8071, 0.2361, 0.2956], ["O", 0.6581, 0.2767, 0.4471], ["O", 0.1229, 0.2157, 0.8281], ["La", 0.7389, 0.8667, 0.2563], ["O", 0.8764, 0.3349, 0.1446], ["La", 0.2649, 0.1739, 0.5697], ["O", 0.5474, 0.5084, 0.5056], ["O", 0.5491, 0.2003, 0.8794], ["Si", 0.9977, 0.0377, 0.4243], ["Si", 0.1789, 0.0495, 0.0521], ["O", 0.7371, 0.5739, 0.7707], ["La", 0.2037, 0.806, 0.4804], ["La", 0.7456, 0.4539, 0.5643], ["O", 0.6076, 0.7575, 0.6996], ["La", 0.7477, 0.3357, 0.9865], ["O", 0.3756, 0.6742, 0.0808], ["La", 0.5508, 0.7173, 0.4284], ["O", 0.8962, 0.7962, 0.8319], ["O", 0.4069, 0.1461, 0.4106], ["Si", 0.9749, 0.638, 0.532], ["La", 0.5712, 0.5955, 0.1189], ["O", 0.4927, 0.5705, 0.7608], ["La", 0.1199, 0.7994, 0.7855], ["O", 0.5228, 0.8264, 0.2391], ["O", 0.2487, 0.9477, 0.113], ["O", 0.5359, 0.4304, 0.9666], ["O", 0.4153, 0.9027, 0.4996], ["O", 0.301, 0.4169, 0.7406], ["O", 0.9487, 0.9342, 0.3268], ["O", 0.018, 0.7656, 0.6006], ["O", 0.0477, 0.6243, 0.4103], ["O", 0.2799, 0.7423, 0.6485], ["O", 0.2201, 0.1838, 0.0911], ["La", 0.2506, 0.5798, 0.2295], ["La", 0.8022, 0.8497, 0.6275], ["O", 0.8654, 0.4147, 0.3916], ["La", 0.4723, 0.3427, 0.3747], ["O", 0.0311, 0.0253, 0.0675], ["O", 0.6448, 0.0702, 0.294], ["O", 0.3366, 0.8003, 0.8691], ["O", 0.0074, 0.0102, 0.7974], ["O", 0.0097, 0.5229, 0.5972], ["O", 0.0526, 0.6257, 0.1388], ["O", 0.0517, 0.27, 0.6068], ["La", 0.3244, 0.5837, 0.9097], ["O", 0.5602, 0.9708, 0.8736], ["O", 0.2238, 0.7978, 0.2878], ["O", 0.7694, 0.5329, 0.0682], ["O", 0.1149, 0.4174, 0.2472], ["O", 0.6713, 0.0418, 0.6998], ["O", 0.9849, 0.1679, 0.3769], ["O", 0.937, 0.3991, 0.9052], ["O", 0.6799, 0.9846, 0.0908], ["O", 0.6858, 0.8812, 0.4699], ["La", 0.076, 0.3726, 0.4302], ["La", 0.0681, 0.8327, 0.1696], ["O", 0.1079, 0.6191, 0.8558], ["O", 0.4562, 0.1807, 0.6452], ["O", 0.7697, 0.1235, 0.8862], ["La", 0.3665, 0.9667, 0.2988], ["La", 0.3531, 0.5494, 0.5949], ["La", 0.5211, 0.3481, 0.76], ["Si", 0.1429, 0.0748, 0.8096], ["La", 0.4168, 0.2925, 0.0572], ["O", 0.7014, 0.6593, 0.2836], ["O", 0.6028, 0.7089, 0.9264], ["O", 0.8672, 0.8019, 0.0875], ["O", 0.9093, 0.032, 0.5388], ["La", 0.8929, 0.5458, 0.2442], ["O", 0.6366, 0.2265, 0.1435], ["O", 0.2126, 0.0225, 0.9159], ["Si", 0.6328, 0.0846, 0.8339], ["La", 0.8828, 0.6269, 0.9339], ["O", 0.4573, 0.0732, 0.143]]}, "run_times": ["r²SCAN and HSE06 on the channel's crystal in our DFT code (8 atoms): 26 s on 16 vCPUs (Intel Xeon).", "melt, quench and vibrations of the glass with PET-MAD, 6 runs (91 atoms): 763 to 1,144 s each on 4 vCPUs (Intel Xeon).", "r²SCAN relaxation of the glass in our DFT code, 6 runs (91 atoms): 180 to 575 s each on 16 vCPUs (AMD EPYC, Intel Xeon).", "levels of the glass in our DFT code, once with HSE06 and twice with dielectric-dependent PBE0, 6 runs (91 atoms): 192 to 446 s each on 16 vCPUs (AMD EPYC, Intel Xeon).", "melt and quench of the insulator on the channel with PET-MAD, 10 runs (208 atoms): 545 to 1,108 s each on 16 vCPUs (AMD EPYC, Intel Xeon).", "r²SCAN relaxation of the stack in our DFT code, 10 runs (208 atoms): 118 to 236 s each on 16 vCPUs (AMD EPYC, Intel Xeon)."]}